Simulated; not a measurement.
{"formula": "HfCoSb", "space_group": "F-43m", "property": "relaxed structure and ground state", "method": {"name": "r²SCAN", "program": "dft", "spin_orbit_shift_from": {"band gap": "r²SCAN+SOC", "formation energy": "r²SCAN+SOC"}, "in_general": "The crystal is relaxed with density functional theory in a plane-wave PAW code, using r²SCAN, a meta-GGA functional, with spin. DFT starts from a learned potential's guess (PET-MAD or PET-OMat) where that lies near the starting structure, and from the starting structure too where the guess goes far. A few collinear magnetic orders are tried wherever a moment survives, and the relaxation keeps the starting symmetry unless such an order lowers it. All this is at 0 K, for perfectly ordered crystals, without zero-point energy, spin–orbit coupling, a Hubbard U or long-range dispersion forces.", "caveats": ["r²SCAN puts the magnetic metals Cr, Fe and Co too low in energy beside many of their compounds, so one that has been made can seem unstable, most of all where that element is among its competing phases. In our tests, the formation energies of CoSb, Co₂P, Zr₂Co, HfCo₂, FeGe, FeSi and Cr₃Si lay about 0.1 to 0.2 eV per atom above measured ones, but those of Pt's alloys with Cr or Fe (CrPt₃, FePt, FePt₃ and Fe₃Pt) lay about as far below.", "In tests, the formation energies of hafnium's oxides and nitrides differed by up to 0.07 eV per atom between programs that used the same functional."]}, "notes": ["r²SCAN puts the magnetic metals Cr, Fe and Co too low in energy beside many of their compounds, so one that has been made can seem unstable, most of all where that element is among its competing phases. In our tests, the formation energies of CoSb, Co₂P, Zr₂Co, HfCo₂, FeGe, FeSi and Cr₃Si lay about 0.1 to 0.2 eV per atom above measured ones, but those of Pt's alloys with Cr or Fe (CrPt₃, FePt, FePt₃ and Fe₃Pt) lay about as far below."], "structure": {"cell": {"a": 6.028}, "sites": [["Hf", "4a", 0, 0, 0], ["Co", "4c", 0.25, 0.25, 0.25], ["Sb", "4b", 0.5, 0.5, 0.5]], "relaxed_in": "r²SCAN", "starting_structure": "a calculated one from the Open Quantum Materials Database", "before_relaxation": {"space_group": "F-43m", "cell": {"a": 6.026}, "sites": [["Hf", "4a", 0, 0, 0], ["Co", "4c", 0.25, 0.25, 0.25], ["Sb", "4b", 0.5, 0.5, 0.5]]}}, "values": {"volume_Å3_per_atom": 18.26, "density_g_per_cm3": 10.89, "formation_energy_eV_per_atom": -0.693, "cohesive_energy_eV_per_atom": 5.24, "band_gap_eV": 1.3, "least_direct_gap_eV": 2.05, "formation_energy_with_spin_orbit_eV_per_atom": -0.69, "band_gap_with_spin_orbit_eV": 1.27, "magnetic_order": "none"}, "notes_on_the_results": {"notes": ["Relaxed HfCoSb: space group F-43m, 3 atoms in the primitive cell, 18.26 Å³ per atom, 10.89 g/cm³", "Neighbours: Hf has 4 Co at 2.61 Å and 6 Sb at 3.01 Å. Co has 4 Hf at 2.61 Å and 4 Sb at 2.61 Å. Sb has 4 Co at 2.61 Å and 6 Hf at 3.01 Å.", "Formation energy: −0.693 eV per atom, from hcp Hf (space group P6_3/mmc), ferromagnetic fcc Co (space group Fm-3m, lower in r²SCAN than its usual form) and rhombohedral Sb (space group R-3m).", "Magnetism: no moments survive from a start with parallel spins.", "Band gap (r²SCAN): 1.30 eV, indirect, from L to X. The least direct gap is 2.05 eV, at X.", "Band gap in r²SCAN, with spin–orbit coupling: 1.27 eV, against 1.30 eV without it. With it the least direct gap is 2.01 eV.", "In r²SCAN the coupling raises the formation energy by 0.003 eV per atom, to −0.690."]}, "run_times": {"this_calculation": ["The learned potential PET-OMat, first guess at the structure, which DFT may not use (3 atoms): 12 s on 4 vCPUs (AMD EPYC).", "r²SCAN single point, 3 runs (3 atoms): from 3 s (5×5×5 k-mesh) to 4 s (9×9×9 k-mesh) on 4 vCPUs (AMD EPYC), summing to 11 s.", "r²SCAN relaxation (3 atoms, 6×6×6 k-mesh, 4 steps): 5 s on 4 vCPUs (AMD EPYC).", "r²SCAN single point with band energies, 3 runs (3 atoms, 6×6×6 k-mesh): from 3 s (bands at 16 k-points) to 4 s (bands at 47 k-points) on 4 vCPUs (AMD EPYC), summing to 10 s.", "r²SCAN+SOC single point with band energies (3 atoms, 5×5×5 k-mesh, bands at 8 k-points): 5 s on 4 vCPUs (AMD EPYC).", "Together these used 2.9 vCPU-minutes."]}}